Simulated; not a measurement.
{"formula": "Cs4Hg3Br10", "space_group": "I4/mmm", "property": "optical response and colour of a metal", "method": {"name": "r²SCAN+rVV10", "program": "dft", "known_error": "In our tests on 21 metals, its reflectance near 633 nm missed the measured one by 4 percentage points in the median, but by 19 to 28 in copper, TiN and AuAl₂, and in an earlier test by 38 in VN."}, "notes": ["The spectrum is that of independent particles, without local fields or spin–orbit coupling. The free electrons' damping isn't calculated, but taken as 0.1 eV. The transitions between bands are smeared by 0.1 eV, and their lifetimes, which would smooth peaks and dips, are left out.", "A reflectance is a flat surface's at normal incidence, and the colour is that of its mirror reflection in daylight. They and ε are means over polarisations. The film is free-standing and has that mean ε, and the sunlight is AM1.5G. The sphere is far smaller than the wavelength, and a value for a range is a mean over photon energy."], "caution": "Some of these results are doubtful; see the notes after them.", "values": {"unscreened_plasma_energy_of_free_electrons_eV": null, "polarisation_of_plasmon_and_onset": "none, as they are those of the mean ε", "lowest_plasmon_eV": null, "interband_onset_eV": 1.0, "reflectance_percent": {"450 nm": 15, "550 nm": 16, "633 nm": 15, "650 nm": 14}, "permittivity_at_633_nm": {"ε1": 4.9, "ε2": 0.76}, "interband_ε2": {"0.5 eV": 0.1, "0.75 eV": 0.07, "1 eV": 1.0, "1.25 eV": 1.5, "1.5 eV": 1.1, "2 eV": 0.79, "3 eV": 1.8, "5 eV": 1.4}, "colour_CIELAB": {"L*": 47, "a*": -1, "b*": 1, "C*": 2}, "sunlight_absorbed_by_an_opaque_piece_percent": 85, "daylight_through_a_10_nm_film_percent": 82, "width_of_hyperbolic_range_eV": 0.0, "absorption_of_a_small_sphere_in_water_um2_per_um3": {"400 to 700 nm": 5.4, "700 to 1350 nm": 2.5}, "mean_interband_ε2_from_800_to_2500_nm": 0.85}, "structure": {"cell": {"a": 5.558, "c": 39.484}, "sites": [["Cs", "4e", 0, 0, 0.3022], ["Cs", "4e", 0, 0, 0.4325], ["Hg", "2a", 0, 0, 0], ["Hg", "4e", 0, 0, 0.1426], ["Br", "4c", 0, 0.5, 0], ["Br", "4e", 0, 0, 0.0703], ["Br", "4e", 0, 0, 0.2115], ["Br", "8g", 0, 0.5, 0.1363]], "relaxed_in": "r²SCAN+rVV10", "starting_structure": "a calculated one from the Alexandria database"}, "ground_state": {"method": "r²SCAN+rVV10", "program": "dft", "energy_above_hull_meV_per_atom": 9, "magnetic_order": "none"}, "notes_on_the_results": {"notes": ["In this method it is a semimetal, whose few free carriers depend on how the Fermi level is smeared. Their plasma energy comes out about 0.6 eV (0.8 across c and 0.1 along c), which is too rough to count as a value, and the plasmon gets none either.", "Up to 8 eV, the mean ε₂ of the transitions between bands has local peaks of 2.0 at 1.2 eV and 3.9 at 3.5 eV. It first reaches 1 at 1.00 eV.", "Between 0.5 and 5 eV, a small sphere of it in water absorbs with its most prominent peak at 4.32 eV, where its cross-section for each volume is 29 μm² per μm³ and ε is 2.5 + 3.1i for the polarisation that absorbs most. The sphere's plasmon needs ε₁ near −3.5 and a small ε₂.", "From 0.3 eV, the lowest energy that is looked at, to 0.35 eV, ε₁ is negative for one polarisation and positive for another. But to count as hyperbolic it has to be larger in size than ε₂ in both, and no such range is 0.05 eV wide. Within that stretch it comes nearest at 0.30 eV, where ε is −1.8 + 2.1i across c and 5.3 + 0.07i along c."]}, "run_times": {"this_property": ["r²SCAN+rVV10 single point with independent-particle optics (17 atoms, 128 k-points, 64-point k-mesh for the optics, 245 bands, k·p interpolation between the k-points): 68 s on 16 vCPUs (Intel Xeon)."]}}